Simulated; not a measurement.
{"formula": "Ba3Lu4O9", "space_group": "R32", "property": "quasiparticle band gap", "method": {"name": "G₀W₀ from r²SCAN with the DFT code's correction for the incomplete basis and the self-energy's off-diagonal terms, without phonons or spin–orbit coupling, but for the values that name the coupling", "program": "The DFT code, with the basis correction and the off-diagonal terms from", "known_error": "In our tests on 3 compounds of Lu, G₀W₀ from r²SCAN with the basis correction and the self-energy's diagonal alone was 0.5 eV (8%) wider than the one measured band gap, of 5.79 eV. It lay from 0 to 0.12 eV below the 2 measured optical gaps, which excitons can lower, and differed from them by 4% in the median. Spin–orbit coupling was included in 2 of those tests. This record also has the off-diagonal terms, which usually narrow the gaps of Lu's oxides. With them and with spin–orbit coupling, in one compound of Lu, G₀W₀ from r²SCAN was 0.1 eV (1%) wider than the one measured band gap, of 5.79 eV."}, "notes": ["For the gap with spin–orbit coupling, each band edge is moved as the coupling moves it in r²SCAN.", "r²SCAN puts lutetium's filled 4f level too high, so the change that the coupling makes there may be far too large.", "Excitons absorb light below this gap: by some tens of meV in a covalent semiconductor, by up to several tenths of an eV in an oxide, and by 1 to 4 eV where molecular ions or separate groups, such as NO₂⁻ or VO₄³⁻, hold them."], "structure": {"cell": {"a": 5.999, "c": 24.889}, "sites": [["Ba", "3a", 0, 0, 0], ["Ba", "6c", 0, 0, 0.4183], ["Lu", "6c", 0, 0, 0.157], ["Lu", "6c", 0, 0, 0.2819], ["O", "9d", 0.5498, 0, 0], ["O", "18f", 0.0121, 0.4611, 0.4436]], "relaxed_in": "r²SCAN", "starting_structure": "a calculated one from the Open Quantum Materials Database"}, "values": {"band_gap_eV": 5.21, "gap_type": "direct", "valence_top_at": "Γ", "conduction_bottom_at": "Γ", "least_direct_gap_eV": 5.21, "numerical_error_eV": 0.25, "quasiparticle_weight_at_valence_top": null, "quasiparticle_weight_at_conduction_bottom": 0.84, "gap_between_the_same_states_in_r²SCAN_eV": null, "gap_between_the_same_states_with_bare_exchange_eV": null, "band_gap_with_spin_orbit_eV": 5.03, "gap_type_with_spin_orbit": "direct, or nearly so", "least_direct_gap_with_spin_orbit_eV": 5.03}, "measured": ["Measured on Ba3Lu4O9 (R3): band gap 5.64 eV (powder, diffuse reflectance)."], "ground_state": {"method": "r²SCAN", "program": "dft", "energy_above_hull_meV_per_atom": 8, "band_gap_eV": 3.6, "magnetic_order": "none"}, "notes_on_the_results": {"notes": ["On 32 k-points, with the screening and the empty bands cut off at 100 eV, G₀W₀'s gap is an unconverged 4.78 eV between the two states that form the edges with the basis correction, but before the bands mix. Extrapolating the mesh, from 8 and 32 points, changes that by +0.01 eV. The DFT code's own correction for the incomplete basis, taken from two further runs on that finer mesh, one without it and one with it and with the program's own choice of bands and screening cutoff, changes it by +0.53 eV. The self-energy's off-diagonal terms, which let the bands mix, are from one more run on that mesh, and change the gap by −0.11 eV. The numerical error is about ±0.25 eV, mostly from the basis. The basis's share of that error isn't measured for this crystal, but is taken as 40% of the correction, and at least 0.25 eV. That of the mixing isn't estimated, and is left out.", "Where r²SCAN mixes Lu's filled 4f levels into the valence top, the off-diagonal terms can undo part of that and raise the top, though no second code has checked by how much.", "The off-diagonal terms bring another state to the valence top, so its weight Z and the gaps between the same states aren't given.", "The compact f levels of Lu converge very slowly with the basis in GW, so where they form a band edge, the gap rests on the DFT code's correction for that basis, and may be off by a few tenths of an eV. Its accuracy isn't established for Lu, where the error may be larger.", "The quasiparticle equation is linearised, but for the off-diagonal terms' effect, which is the difference between its roots with and without them. The weights Z are from the runs without the basis correction.", "The DFT code gives the quasiparticle levels and their correction for the basis, and our own scripts extrapolate them in k-points and interpolate them onto a denser mesh of k-points.", "The remaining notes are on the crystal's structure and ground state.", "The crystal lies 8 meV per atom above another structure of this formula, one from the Materials Project in space group R3."]}, "run_times": {"this_property": ["G₀W₀@r²SCAN quasiparticle energies with their ground state (16 atoms, 2×2×2 k-mesh, 679 bands, 100 eV screening cutoff): 37 s on 4 vCPUs (AMD EPYC).", "G₀W₀@r²SCAN quasiparticle energies with their ground state (16 atoms, 32 k-points, 679 bands, 100 eV screening cutoff): 67 s on 16 vCPUs (AMD EPYC).", "r²SCAN single point with band energies (16 atoms, 49 k-points, bands at 4 k-points): 15 s on 4 vCPUs (AMD EPYC).", "G₀W₀@r²SCAN quasiparticle energies without the basis correction, with their ground state (16 atoms, 32 k-points, 679 bands, 100 eV screening cutoff): 10 min on 4 vCPUs (Intel Xeon).", "G₀W₀@r²SCAN quasiparticle energies with the basis correction, with their ground state (16 atoms, 32 k-points, 478 bands, 100 eV screening cutoff): 7.3 min on 4 vCPUs (Intel Xeon).", "G₀W₀@r²SCAN quasiparticle energies with the basis correction and off-diagonal terms, with their ground state (16 atoms, 32 k-points, 478 bands, 100 eV screening cutoff): 6.0 min on 4 vCPUs (Intel Xeon).", "r²SCAN+SOC single point with band energies (16 atoms, 49 k-points, with a search for the band edges over many further k-points): 30 s on 16 vCPUs (AMD EPYC).", "Together these used 2.1 vCPU-hours."]}}